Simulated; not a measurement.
{"fragment": "CHCHCCCHCHCC", "formula": "C8H4", "face": "IrAl(110)", "about": "Part of a network of reactions for the thermal atomic layer deposition of IrAl on itself. The slab was cut from the crystal at rev-vdW-DF2's lattice (a = 3.006 Å), and is 6.5 Å thick, with its lowest 50% of atoms held and Al and Ir outermost. In rev-vdW-DF2 it had the lowest surface energy, by only 1 to 3%, of 8 endings of 5 low-index faces that aren't polar, each in its smallest cell, at chemical potentials midway between those of the film's equilibria with its two neighbouring solids. In rev-vdW-DF2's tests of this slab with Cl, CO and an adatom, a finer k-mesh than the energies' moved an energy of adsorption by up to 0.04 eV (2.2%), a wider cell (where the site was the same) by 0.02 eV (1.0%), and more held layers by 0.08 eV (4.1%), where the percentages are of those energies' mean size.", "method": "Plane-wave PAW DFT. rev-vdW-DF2 made the structures and vibrations, from starts that learned potentials proposed, and r²SCAN+rVV10, optB88-vdW and RPBE are single points on those structures. optB88-vdW is close kin to rev-vdW-DF2, so their agreement shows little, and RPBE has no dispersion, so it binds large fragments too weakly. A star marks what is adsorbed. Each fragment is alone in its cell on a clean face, where a film that grows is crowded and rough. Energies are electronic, with no zero-point energy unless they say so. The slab is Al32Ir32, with its lowest 32 atoms held, in a cell of 1.02 nm² by 22.5 Å, with a dipole correction. Its k-mesh is 2×2 shifted for structures and 3×3 for energies, which are extrapolated from a Gaussian smearing of 0.2 eV. Each energy had a search for lower electronic states. rev-vdW-DF2's also tested for a magnet, and the other methods have spin only where it found one. Free molecules and solids were relaxed in rev-vdW-DF2 too, in cells and meshes of their own, and each method has one cutoff for them and the slab. Atoms count as bonded within 1.22 times the sum of their covalent radii plus 0.1 Å, and hollows of different stacking aren't told apart. Wavenumbers are with the slab held still, so by the reduced mass the stretch of a bond to one of its atoms is too low, by up to about half where that atom is much the lighter.", "search": "The learned potential PET-MAD relaxed 112 starts, which were made by docking it at random sites. It then tried 96 changes to the lowest. Another learned potential relaxed 144 more starts. DFT relaxed 4 of the proposed structures.", "known_errors": ["Against 9 binding energies of H, O and small molecules on Ru, Rh and Ir, derived from measurements, the mean absolute error was 0.33 eV (29% of the mean size) in rev-vdW-DF2, 0.49 (43%) in r²SCAN+rVV10, 0.33 (29%) in optB88-vdW and 0.29 (25%) in RPBE. In rev-vdW-DF2, all of them were too strong. RPBE's error is mostly that of NH₃ and two alkanes, which it binds too weakly or not at all. In rev-vdW-DF2, 7 differences between them of over 0.2 eV (0.61 on average) were 25% off, and 100% had the right sign. So rev-vdW-DF2 missed our pass mark (0.2 eV and 25%, with differences under 50% off and 85% right in sign). Trends between faces are barely tested. No measured case had a halogen, a precursor or a large ligand, or was on Mo or a compound.", "A random 75 early fragments were searched again, about three times as hard and from another seed. In rev-vdW-DF2 that found a state over 0.1 eV lower (3% of a mean formation energy) in 6 of them, by at most 0.8 eV. The larger ones among them had had about 50 to 65 starts on PET-MAD, where later ones have 112."], "first_starts_that_became_something_else_on_PET-MAD": {"cyclo[CCCH(CHCC)CHCH]*": 8, "cyclo[CCCHCHCCCHCH]*": 5, "cyclo[C(CHCHCC)CCHCH]*": 2, "cyclo[C(C)CHCHCCCHCH]*": 2, "others": 7}, "formation_energy_eV": {"reaction": "8 CH4(g) → CHCHCCCHCHCC* + 14 H2(g)", "rev-vdW-DF2": 10.15, "r²SCAN+rVV10": 11.11, "optB88-vdW": 10.27, "RPBE": 12.57, "range": "2.42 eV, 22% of their mean size (0.96 eV without RPBE)", "signs": "agree"}, "in_rev-vdW-DF2": {"bonded": "C to 2 Al and 1 Ir (×3); C to 1 Al and 1 Ir; C to 1 Ir", "bonds_to_the_slab_Å": {"C1–Ir(s)": [1.92], "C1–Al(s)": [2.21, 2.23], "C2–Ir(s)": [2.16], "C2–Al(s)": [2.36, 2.42], "C7–Ir(s)": [2.17], "C7–Al(s)": [2.33, 2.37], "C8–Ir(s)": [2.13], "C8–Al(s)": [2.15], "C11–Ir(s)": [2.08]}, "own_bonds_Å": {"C1–C2": 1.37, "C2–C3": 1.45, "C3–C5": 1.36, "C5–C7": 1.45, "C7–C8": 1.43, "C8–C9": 1.47, "C9–C11": 1.37}, "bader_charge_e": -2.25, "bader_charges_e": {"C1": -0.76, "C2": -0.41, "C3": 0.01, "C5": 0.01, "C7": -0.48, "C8": -0.5, "C9": -0.04, "C11": -0.21}, "work_function_eV": {"clean": 5.22, "with_it": 4.47}, "d_band_centre_of_the_bonded_atoms_when_clean_eV": -1.69, "largest_move_of_a_slab_atom_Å": 0.24, "wavenumbers_cm-1": "93 138 212 234 264 332 345 367 375 410 424 478 550 559 596 658 694 770 774 891 912 918 988 1072 1127 1159 1222 1268 1337 1412 1416 1509 2996 3023 3057 3077", "poses_and_their_eV_above_it_on_the_structures_mesh": [["C to 2 Al and 1 Ir (×3); C to 1 Al and 1 Ir; C to 1 Ir", 0.0], ["C to 2 Al and 1 Ir (×4); C to 1 Ir; C to 1 Al and 2 Ir", 0.12], ["C to 1 Al and 2 Ir; C to 1 Al and 1 Ir (×4)", 0.17], ["C to 1 Al and 2 Ir; C to 1 Al and 1 Ir (×4)", 0.3]], "structure_Å": "C1 0.00 0.00 1.15; C2 -1.11 0.75 1.44; C3 -1.76 1.05 2.70; H4 -1.33 0.66 3.62; C5 -2.91 1.79 2.70; H6 -3.41 2.00 3.65; C7 -3.46 2.34 1.47; C8 -4.76 2.91 1.40; C9 -5.82 2.56 2.37; H10 -5.62 2.63 3.44; C11 -6.95 1.95 1.89; H12 -7.65 1.55 2.64; Al(s) 0.45 1.80 -0.09; Al(s) -1.53 -0.99 -0.09; Ir(s) 1.18 -0.81 -0.13; Ir(s) -2.23 1.65 -0.17; Al(s) -3.02 4.13 -0.02; Al(s) -4.84 1.45 -0.18; Ir(s) -5.63 4.02 -0.20; Ir(s) -7.42 1.71 -0.11"}, "run_times": ["a search for a fragment's poses with the learned potential PET-MAD (76 atoms): 504 s on 16 vCPUs (AMD EPYC).", "relaxations with a learned potential, and not DFT (76 atoms): 18 s on one shared H100.", "rev-vdW-DF2 relaxation of a slab, 5 runs (64 to 76 atoms): 18 to 142 s each on 16 vCPUs (AMD EPYC, Intel Xeon).", "rev-vdW-DF2 single point on a slab, with a search for lower electronic states, 3 runs (64 to 76 atoms): 18 to 361 s each on 16 vCPUs (AMD EPYC, Intel Xeon).", "r²SCAN+rVV10 single point on a slab, with a search for lower electronic states, 2 runs (64 to 76 atoms): 67 to 98 s each on 16 vCPUs (AMD EPYC).", "optB88-vdW single point on a slab, with a search for lower electronic states, 2 runs (64 to 76 atoms): 24 to 71 s each on 16 vCPUs (AMD EPYC).", "RPBE single point on a slab, with a search for lower electronic states, 2 runs (64 to 76 atoms): 18 to 23 s each on 16 vCPUs (AMD EPYC).", "rev-vdW-DF2 force constants of an adsorbate by finite differences in the DFT code, 2 runs (76 atoms): 369 to 462 s each on 16 vCPUs (AMD EPYC)."]}